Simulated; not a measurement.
{"material": "amorphous Si₅₂Al₂₉Zr₁₀B₉ oxynitride with 16% N", "nominal_atomic_percent": {"Al": 10.84, "B": 3.36, "N": 10.02, "O": 52.61, "Si": 19.43, "Zr": 3.74}, "how_its_cells_were_made": "The learned potential PET-MAD-S 1.6 cooled 6 melts of about 100 atoms (starting temperature 3800 to 4500 K) at 100 to 120 K/ps, with its pressure corrected to DFT's, to 45% of their starting temperature, and then to 300 K in a few ps. VASP, in r²SCAN+rVV10 without spin, then relaxed each glass's atoms and volume at 0 K. Springs kept the hot anions from pairing. So fast a quench leaves more disorder than a real glass has, and the composition may really crystallise or unmix.", "caution": "Some of these results are doubtful; see the notes after them.", "cells": 6, "density": {"method": "The volume that VASP's r²SCAN+rVV10 gave after the learned potential's quench.", "known_error": "It was 4% from the measured density (root mean square) in 45 oxide glasses and dense films.", "g_per_cm3": 2.98}, "thermal_conductivity": {"method": "Calculated by the harmonic theory of Allen and Feldman, in r²SCAN+rVV10 without spin, by our plane-wave PAW DFT code. That relaxed each cell's atoms again at its volume, to 0.003 eV/Å, and found its force constants by perturbation theory, at 500 eV and Γ. They were interpolated to 4×4×4 wavevectors, with the long-ranged forces of the Born charges. A mode's diffusivity sums its couplings to the others by the heat flux, and we gave that sum's delta function a Gaussian's standard deviation of 1.5 to 1.6 meV, which is four spacings of the lower half of the modes. The modes have Bose–Einstein statistics, and the structure is frozen at every temperature. Anharmonicity, the long free paths of sound waves, any electrons' heat and a film's interfaces are left out.", "known_error": "It usually reads low, and it failed its check on films. For about 55 bulk oxide glasses at room temperature, it gave a median 0.8 of the measured value, and 0.65 to 1.1 for eight in ten. About a quarter of those were measured as diffusivities, which we multiplied by our own heat capacities. For 19 oxide and nitride films the median was 0.8 too, but that range was 0.5 to 1.6, and it predicted the changes between one laboratory's films no better than assuming none. In–Zn and In–Ga–Zn oxides read 0.45 to 0.75, and no oxide of Hf or Zr could be checked. Other temperatures are nearly unchecked, and the cold values can be much lower still, as Si₃N₄'s was at 100 K.", "numerical_tests": "In tests on three to fourteen oxide cells each, other k-points, a higher cutoff or HSE06 moved the value at 300 K by under 2%. Twice the atoms moved Al₂O₃'s by 2%, and SiO₂'s by −1 ± 8%. VASP's force constants, with our own sum, agreed within 3% in two cells.", "at_300_k_w_per_m_k": 0.942, "its_standard_error_over_the_cells": 0.01, "by_cell_at_300_k_w_per_m_k": {"1": 0.965, "2": 0.91, "3": 0.928, "4": 0.971, "5": 0.956, "6": 0.922}, "thermal_diffusivity_at_300_k_mm2_per_s": 0.459, "by_temperature_w_per_m_k": {"100 K": 0.425, "150 K": 0.62, "200 K": 0.761, "250 K": 0.865, "300 K": 0.942, "400 K": 1.05, "500 K": 1.11, "600 K": 1.15}}, "minimum_thermal_conductivity": {"method": "Cahill and Pohl's formula, for comparison, with the speeds of sound from Voigt's averages of VASP's r²SCAN+rVV10 elastic constants. For those a learned potential proposed how the ions follow a strain.", "known_error": "For about 75 oxides and nitrides, the value at 300 K was a median 1.0 times the measured one, and 0.7 to 1.6 for eight in ten. Such cells' Young's moduli average about a fifth under the measured ones, so the speeds are probably a tenth low.", "longitudinal_and_transverse_speeds_km_per_s": [6.51, 3.74], "at_300_k_w_per_m_k": 1.2, "at_high_temperature_w_per_m_k": 1.5}, "thermodynamics": {"method": "Our harmonic sums over the same r²SCAN+rVV10 modes of our DFT code, at constant volume.", "known_error": "They weren't checked against measurements. They leave out anharmonicity, expansion, the glass transition and the configurational entropy.", "heat_capacity_j_per_g_k": {"100 K": 0.229, "150 K": 0.374, "200 K": 0.499, "250 K": 0.604, "300 K": 0.69, "400 K": 0.817, "500 K": 0.902, "600 K": 0.958}, "vibrational_entropy_at_300_k_j_per_k_and_mole_of_atoms": 13.7, "zero_point_energy_mev_per_atom": 100.0}, "vibrations": {"method": "Our sums over the same harmonic r²SCAN+rVV10 modes and Allen–Feldman diffusivities of our DFT code, with the cells pooled. A participation ratio is 1 where all atoms share a mode's energy equally.", "known_error": "They weren't checked against measurements. In four cells of various glasses, VASP's wavenumbers agreed within about 5 cm⁻¹ (root mean square). So small a cell describes the lowest band poorly, and overstates a localised mode's participation ratio.", "columns": ["per cent of the modes", "their mean diffusivity in mm²/s", "per cent of the conductivity at 300 K", "their mean participation ratio at Γ", "per cent of the infrared intensity at Γ, by the Born charges of every cell"], "by_wavenumber_per_cm": {"0 to 100": [4.1, 0.919, 13.4, 0.31, 0.3], "100 to 200": [11.9, 0.636, 25.8, 0.41, 1.1], "200 to 300": [13.5, 0.508, 21.8, 0.44, 3.1], "300 to 400": [12.9, 0.44, 16.2, 0.46, 6.1], "400 to 500": [10.7, 0.347, 9.3, 0.43, 8.9], "500 to 600": [8.5, 0.297, 5.3, 0.36, 7.5], "600 to 700": [7.5, 0.253, 3.2, 0.3, 7.4], "700 to 800": [7.5, 0.217, 2.2, 0.26, 9.8], "800 to 900": [5.6, 0.167, 1.0, 0.17, 12.2], "900 to 1000": [5.5, 0.161, 0.7, 0.13, 13.5], "1000 to 1100": [5.7, 0.188, 0.6, 0.14, 12.8], "1100 to 1200": [4.0, 0.207, 0.4, 0.11, 9.1], "1200 to 1300": [1.3, 0.125, 0.1, 0.05, 2.5], "1300 to 1400": [0.5, 0.081, 0.0, 0.03, 2.1], "1400 to 1500": [0.5, 0.057, 0.0, 0.02, 2.2], "1500 to 1600": [0.1, 0.063, 0.0, 0.02, 0.7], "1600 to 1700": [0.1, 0.027, 0.0, 0.02, 0.2], "1900 to 2000": [0.1, 0.023, 0.0, 0.02, 0.3]}}, "dielectric_response": {"method": "Perturbation theory in r²SCAN+rVV10 by our DFT code, on a shifted 2×2×2 mesh, with the ions' part from the harmonic modes at Γ. One soft mode can dominate that part in a cell, so these are medians over every cell.", "known_error": "These weren't themselves checked against measurements. In 356 oxide cells both constants were a median 2% above those of a method in VASP, whose static constant erred by about 25% against measured oxides. That one was 1.6 to 1.8 times too high for five of nine films with much La or Zr, and only 0.4 to 0.6 of the four highest measured constants, those of Nb₂O₅, SrTa₂O₆, LaLuO₃ and a bismuth borate.", "electronic_dielectric_constant": 2.91, "static_dielectric_constant": 7.32, "mean_born_charges_e": {"Al": 2.81, "B": 2.22, "N": -2.14, "O": -1.83, "Si": 3.26, "Zr": 4.46}}, "notes_on_the_results": {"caution": ["In these cells, as last relaxed in r²SCAN+rVV10 by our DFT code, boron has only two neighbours within 2 Å at 1 of 20 sites. The learned potential's fast quench often leaves such atoms, which a real glass needn't have. In r²SCAN+rVV10, cells with them typically have a harmonic mode at 1,800 to 2,100 cm⁻¹, which cells without them lack."]}, "run_times": ["r²SCAN+rVV10 relaxation, perturbation theory with a field and Allen–Feldman sums in our DFT code, 6 runs (99 to 102 atoms): 264 to 476 s each on 16 vCPUs (AMD EPYC)."]}